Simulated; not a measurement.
{"formula": "NiCu3", "space_group": "Pm-3m", "property": "lattice thermal conductivity", "of": {"temperature_K": 300}, "method": {"name": "the phonons' Boltzmann equation with three-phonon, four-phonon and isotope scattering but none by electrons, and wave-like tunnelling between branches, on forces from r²SCAN", "program": "The DFT code, phono3py 4.13 and FourPhonon 1.3, with our own scripts for the force constants", "known_error": "In our test on six metals, against the lattice's part in published calculations that have the electrons' scattering, three came within 15% and three were about 2 to 4 times too high, and four carbides and nitrides that we checked for their high values were 4 to 9 times too high."}, "notes": ["The conductivity is the ordered model's. Scattering by disorder is left out, so the disordered alloy's may be several times lower, above all where it mixes unlike masses.", "The conductivity is a mean over directions, for the perfect lattice as it is at 0 K, whether or not that survives to this temperature.", "The force constants were fitted to the forces in 72 randomly displaced supercells, without the long-range forces of Born charges, which need a gap.", "In r²SCAN the crystal has no gap, or one of under 0.1 eV. Heat that electrons carry, which is most of a good metal's, is left out, and so is their scattering of phonons. In our test, InAs, InSb and black phosphorus, whose calculated gaps are under 0.1 eV, came within 13% of their measured conductivities. Cu, TiC and θ-TaN came within 15% of the lattice's part in published calculations that have that scattering, but W was 4 times as high. Al was about 2 to 3.5 times as high as published even without it. TiN, HfN, TaC and NbC, which were checked for their high values, were 4 to 9 times as high as published lattice parts.", "The strongest bonds set the cubic forces' share, which says little of a loosely held atom.", "The carriers' medians are weighted by the heat that each mode carries, and that of the free path needn't be the product of the other two. These medians follow whichever modes still carry the heat, so more scattering can raise them.", "Branches are counted from the lowest at each wavevector.", "The phonons' mesh has 3,375 wavevectors, and a listed mode's share of the heat is that of all its equivalent wavevectors together. The modes nearest Γ also stand for the longer waves that the mesh misses, so their shares, and those of the lowest frequencies, depend on the mesh.", "Tunnelling between branches is in the conductivity, and is left out of the shares of the heat and of the medians. Tunnelling isn't calculated again for any figure in grains, with one isotope or without four-phonon scattering.", "The grains' walls are taken to scatter every phonon.", "The heat capacity and the diffusivity too are the vibrations' alone.", "The supercells' electrons are smeared by 0.2 eV, which weakens any anomaly that comes from the Fermi surface.", "Wavevectors q are in the reciprocal axes of the conventional cell."], "structure": {"cell": {"a": 3.544}, "sites": [["Ni", "1a", 0, 0, 0], ["Cu", "3c", 0, 0.5, 0.5]], "relaxed_in": "r²SCAN", "starting_structure": "an ordered model of a disordered alloy, made by putting other elements into a structure from the Materials Project or the Crystallography Open Database and relaxing it with the learned potential PET-OMat"}, "values": {"conductivity_W_per_m_K": 18, "isotopically_pure_conductivity_W_per_m_K": 18, "conductivity_in_100_nm_grains_W_per_m_K": 15, "lattice_thermal_diffusivity_mm2_per_s": 5.1, "isochoric_heat_capacity_MJ_per_m3_K": 3.47, "heat_carriers": {"median_free_path_nm": 10, "median_speed_km_per_s": 2.6, "median_lifetime_ps": 3.6, "percent_of_heat_capacity_that_carries_half_the_heat": 13}, "frequency_below_which_heat_is_carried_cm-1": {"50%": 144, "90%": 206}, "percent_of_heat_by_frequency_cm-1": {"0 to 25": 2, "25 to 50": 10, "50 to 75": 7, "75 to 100": 8, "100 to 125": 12, "125 to 150": 17, "150 to 175": 20, "175 to 200": 12, "200 to 225": 8, "over 225": 5}, "percent_of_heat_by_branch": {"1": 16, "2": 15, "3": 24, "4": 7, "5": 6, "6": 7, "7 to 12": 24}, "modes_that_carry_the_most_heat": [{"branch": 3, "at": "q = (1/15, 0, 0)", "equivalent_wavevectors": 6, "frequency_cm-1": 30, "speed_km_per_s": 4.8, "lifetime_ps": 85, "percent_of_heat": 3.4}, {"branch": 3, "at": "q = (1/15, 1/15, 0)", "equivalent_wavevectors": 12, "frequency_cm-1": 49, "speed_km_per_s": 5.4, "lifetime_ps": 19, "percent_of_heat": 1.7}, {"branch": 3, "at": "q = (2/15, 1/15, 0)", "equivalent_wavevectors": 24, "frequency_cm-1": 74, "speed_km_per_s": 5.2, "lifetime_ps": 8.0, "percent_of_heat": 1.0}, {"branch": 3, "at": "q = (2/15, 0, 0)", "equivalent_wavevectors": 6, "frequency_cm-1": 60, "speed_km_per_s": 4.7, "lifetime_ps": 35, "percent_of_heat": 1.0}, {"branch": 3, "at": "q = (1/5, 2/15, 1/15)", "equivalent_wavevectors": 48, "frequency_cm-1": 125, "speed_km_per_s": 4.9, "lifetime_ps": 3.9, "percent_of_heat": 0.9}, {"branch": 1, "at": "q = (2/15, 1/15, 0)", "equivalent_wavevectors": 24, "frequency_cm-1": 32, "speed_km_per_s": 3.5, "lifetime_ps": 14, "percent_of_heat": 0.8}, {"branch": 2, "at": "q = (1/15, 0, 0)", "equivalent_wavevectors": 6, "frequency_cm-1": 20, "speed_km_per_s": 3.2, "lifetime_ps": 44, "percent_of_heat": 0.8}, {"branch": 1, "at": "q = (1/15, 0, 0)", "equivalent_wavevectors": 6, "frequency_cm-1": 20, "speed_km_per_s": 3.2, "lifetime_ps": 44, "percent_of_heat": 0.8}], "heat_capacity_weighted_anharmonic_linewidth_percent_of_frequency": 1.3, "cubic_forces_at_classical_thermal_displacements_percent_of_harmonic": 18, "four_phonon_percent_of_heat_carrying_phonons_scattering": 14, "tunnelling_percent_of_conductivity": 2}, "ground_state": {"method": "r²SCAN", "program": "dft", "energy_above_hull_meV_per_atom": 32, "magnetic_order": "none"}, "notes_on_the_results": {"notes": ["The conductivity would be 23% higher without four-phonon scattering, and 16% lower in the relaxation-time approximation.", "Our own correction for the longest sound waves, which phono3py's mesh samples poorly, gives 3% of the conductivity.", "A separate calculation of its harmonic spectrum, by frozen waves, found no imaginary mode at its own wavevectors.", "The remaining notes are on the crystal's structure and ground state.", "Another structure of this formula, one built by analogy with a form of PdCu₃, in space group P4/mmm, lies 6 meV per atom below the crystal."]}, "run_times": {"this_property": ["Drawing of randomly displaced supercells: 1 s on 4 vCPUs (Intel Xeon).", "r²SCAN single point, 62 runs: from 13 s (20 atoms, 75 k-points) to 1.9 min (32 atoms, 150 k-points) on 16 vCPUs, summing to 28 min.", "r²SCAN single point, 14 runs: from 25 s (16 atoms, 4×4×4 k-mesh) to 56 s (20 atoms, 60 k-points) on 4 vCPUs, summing to 8.5 min.", "phono3py and FourPhonon, phonon Boltzmann transport with three-phonon scattering and randomly sampled four-phonon processes, after a fit of force constants to given forces (4 atoms, 3,375 three-phonon q-points): 79 s on 16 vCPUs (Intel Xeon).", "Together these used 8.4 vCPU-hours."]}}